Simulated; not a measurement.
{"material": "amorphous Ge₀.₅Ta₀.₅O₁.₃₇N₀.₅₉ on 4H-SiC", "family": "amorphous insulators on GaN and silicon carbide", "design": {"channel": "4H-SiC", "host": "Ta", "guest": "Ge", "share": 0.5, "nitrogen": 0.3}, "what": "one periodic stack of amorphous Ge₀.₅Ta₀.₅O₁.₃₇N₀.₅₉ and 4H-SiC(0001), with two interfaces", "formula": "Ta17C120Ge17H24N23O54Si120", "method": "Quenched from the melt with the learned potential PET-MAD, and partly relaxed in r²SCAN with the channel's inner planes held. The barriers use this stack's line-up, HSE06 edges for the channel, and dielectric-dependent PBE0 edges for the vibrating glass. The channel is two mirrored halves, whose backs are capped with hydrogen and face each other across a gap.", "check_against_measurements": {"summary": "Barriers for holes were compared with 18 photoemission values from three groups, mostly of simple oxides on GaN. A change of insulator within one group's values was 0.63 eV off, against 1.03 eV for predicting no change, but among the metal oxides alone it was hardly better than predicting no change. Barriers for electrons failed the same check (1.6 eV off, no better than no change), and oxynitrides, the interface's own dipole and the other properties are unchecked.", "properties": {"barrier for holes": {"bar": "missed, with an error in a change of 0.63 eV, where 0.5 was allowed and predicting no change gives 1.03", "least_change_taken_as_resolved": "0.65 eV"}}, "failed": {"barrier for electrons": "an error in a change of 1.63 eV, against a bar of 0.50 and 1.60 for predicting no change"}}, "known_limit": "Against 12 measured cases on GaN and SiC, ten of this method's conduction edges were within about 0.8 eV, as often high as low. MgO's was about 3 eV too low, and that of an oxide of Al and Ti 1.5 eV too high. So a change in the barrier for electrons between insulators was no better than predicting none.", "caveats": ["By our own rule, a cell is partly crystallised if its cations' strongest Bragg peak is over half a perfect crystal's. Glassy ones have 0.15 to 0.4 of it, and some lie between.", "The hybrid's gaps of these glasses can miss those of real films by about 2 eV either way. Silica's is 9.9 eV against a measured 8.9 (Afanas'ev and Stesmans, 2000), and MgO's barriers on GaN are 2.3 eV for holes and 0.1 for electrons, against a measured 1.2 and 2.8 (Supardan and colleagues, 2019)."], "quench_ps": 13.8, "partly_crystallised": false, "strongest_bragg_peak_of_the_cations": 0.356, "barriers_ev": {"electrons": 0.755, "holes": 0.661}, "r2scan_gap_at_one_k_point_ev": 0.022, "largest_force_left_ev_angstrom": 0.096, "structure_from_learned_potential": {"lattice_angstrom": [[9.228, 5.328, 0.0], [-9.228, 5.328, 0.0], [0.0, 0.0, 45.626]], "sites_fractional": [["Si", 0.9987, 0.5039, 0.5998], ["Si", 0.1638, 0.8386, 0.602], ["Si", 0.9977, 0.0002, 0.6019], ["Si", 0.1684, 0.3339, 0.5997], ["Si", 0.332, 0.661, 0.6022], ["Si", 0.3359, 0.1702, 0.6028], ["Si", 0.5018, 0.5013, 0.5989], ["Si", 0.6644, 0.8346, 0.6003], ["Si", 0.4942, 0.999, 0.6017], ["Si", 0.6658, 0.338, 0.5994], ["Si", 0.8333, 0.6694, 0.6009], ["Si", 0.8303, 0.1727, 0.6014], ["C", 0.1683, 0.6705, 0.5883], ["C", 0.3315, 0.0022, 0.5871], ["C", 0.1667, 0.166, 0.5877], ["C", 0.3337, 0.4999, 0.5859], ["C", 0.4959, 0.8317, 0.5876], ["C", 0.4983, 0.3338, 0.5859], ["C", 0.6666, 0.6695, 0.5864], ["C", 0.8318, 0.004, 0.5879], ["C", 0.6628, 0.1669, 0.587], ["C", 0.8328, 0.5024, 0.5859], ["C", 0.9989, 0.8357, 0.5864], ["C", 0.9999, 0.3351, 0.587], ["Si", 0.1675, 0.668, 0.5462], ["Si", 0.3329, 0.0006, 0.546], ["Si", 0.1669, 0.1659, 0.5461], ["Si", 0.3334, 0.5002, 0.5452], ["Si", 0.4987, 0.8328, 0.546], ["Si", 0.4991, 0.3326, 0.5452], ["Si", 0.6669, 0.6673, 0.5454], ["Si", 0.8332, 0.0008, 0.5461], ["Si", 0.6657, 0.1663, 0.5457], ["Si", 0.8333, 0.5006, 0.5452], ["Si", 0.0002, 0.834, 0.5457], ["Si", 0.9996, 0.3332, 0.5456], ["C", 0.1667, 0.5, 0.5318], ["C", 0.3333, 0.8333, 0.5318], ["C", 0.1667, 1.0, 0.5318], ["C", 0.3333, 0.3333, 0.5318], ["C", 0.5, 0.6667, 0.5318], ["C", 0.5, 0.1667, 0.5318], ["C", 0.6667, 0.5, 0.5318], ["C", 0.8333, 0.8333, 0.5318], ["C", 0.6667, 1.0, 0.5318], ["C", 0.8333, 0.3333, 0.5318], ["C", 0.0, 0.6667, 0.5318], ["C", 0.0, 0.1667, 0.5318], ["Si", 0.1667, 0.5, 0.4903], ["Si", 0.3333, 0.8333, 0.4903], ["Si", 0.1667, 1.0, 0.4903], ["Si", 0.3333, 0.3333, 0.4903], ["Si", 0.5, 0.6667, 0.4903], ["Si", 0.5, 0.1667, 0.4903], ["Si", 0.6667, 0.5, 0.4903], ["Si", 0.8333, 0.8333, 0.4903], ["Si", 0.6667, 1.0, 0.4903], ["Si", 0.8333, 0.3333, 0.4903], ["Si", 0.0, 0.6667, 0.4903], ["Si", 0.0, 0.1667, 0.4903], ["C", 0.1667, 0.6667, 0.4764], ["C", 0.3333, 0.0, 0.4764], ["C", 0.1667, 0.1667, 0.4764], ["C", 0.3333, 0.5, 0.4764], ["C", 0.5, 0.8333, 0.4764], ["C", 0.5, 0.3333, 0.4764], ["C", 0.6667, 0.6667, 0.4764], ["C", 0.8333, 0.0, 0.4764], ["C", 0.6667, 0.1667, 0.4764], ["C", 0.8333, 0.5, 0.4764], ["C", 0.0, 0.8333, 0.4764], ["C", 0.0, 0.3333, 0.4764], ["Si", 0.1667, 0.6667, 0.4351], ["Si", 0.3333, 0.0, 0.4351], ["Si", 0.1667, 0.1667, 0.4351], ["Si", 0.3333, 0.5, 0.4351], ["Si", 0.5, 0.8333, 0.4351], ["Si", 0.5, 0.3333, 0.4351], ["Si", 0.6667, 0.6667, 0.4351], ["Si", 0.8333, 0.0, 0.4351], ["Si", 0.6667, 0.1667, 0.4351], ["Si", 0.8333, 0.5, 0.4351], ["Si", 0.0, 0.8333, 0.4351], ["Si", 0.0, 0.3333, 0.4351], ["C", 1.0, 0.5, 0.4214], ["C", 0.1667, 0.8333, 0.4214], ["C", 0.0, 0.0, 0.4214], ["C", 0.1667, 0.3333, 0.4214], ["C", 0.3333, 0.6667, 0.4214], ["C", 0.3333, 0.1667, 0.4214], ["C", 0.5, 0.5, 0.4214], ["C", 0.6667, 0.8333, 0.4214], ["C", 0.5, 1.0, 0.4214], ["C", 0.6667, 0.3333, 0.4214], ["C", 0.8333, 0.6667, 0.4214], ["C", 0.8333, 0.1667, 0.4214], ["Si", 1.0, 0.5, 0.3799], ["Si", 0.1667, 0.8333, 0.3799], ["Si", 0.0, 0.0, 0.3799], ["Si", 0.1667, 0.3333, 0.3799], ["Si", 0.3333, 0.6667, 0.3799], ["Si", 0.3333, 0.1667, 0.3799], ["Si", 0.5, 0.5, 0.3799], ["Si", 0.6667, 0.8333, 0.3799], ["Si", 0.5, 1.0, 0.3799], ["Si", 0.6667, 0.3333, 0.3799], ["Si", 0.8333, 0.6667, 0.3799], ["Si", 0.8333, 0.1667, 0.3799], ["C", 0.1667, 0.6667, 0.3661], ["C", 0.3333, 0.0, 0.3661], ["C", 0.1667, 0.1667, 0.3661], ["C", 0.3333, 0.5, 0.3661], ["C", 0.5, 0.8333, 0.3661], ["C", 0.5, 0.3333, 0.3661], ["C", 0.6667, 0.6667, 0.3661], ["C", 0.8333, 0.0, 0.3661], ["C", 0.6667, 0.1667, 0.3661], ["C", 0.8333, 0.5, 0.3661], ["C", 0.0, 0.8333, 0.3661], ["C", 0.0, 0.3333, 0.3661], ["H", 0.1667, 0.6667, 0.3426], ["H", 0.3333, 0.0, 0.3426], ["H", 0.1667, 0.1667, 0.3426], ["H", 0.3333, 0.5, 0.3426], ["H", 0.5, 0.8333, 0.3426], ["H", 0.5, 0.3333, 0.3426], ["H", 0.6667, 0.6667, 0.3426], ["H", 0.8333, 0.0, 0.3426], ["H", 0.6667, 0.1667, 0.3426], ["H", 0.8333, 0.5, 0.3426], ["H", 0.0, 0.8333, 0.3426], ["H", 0.0, 0.3333, 0.3426], ["Si", 0.0007, 0.4996, 0.001], ["Si", 0.1668, 0.8307, 0.9999], ["Si", 0.9975, 0.9974, 0.9998], ["Si", 0.1698, 0.3344, 0.9999], ["Si", 0.3333, 0.669, 0.0], ["Si", 0.3347, 0.1681, 0.9985], ["Si", 0.5007, 0.5046, 0.0006], ["Si", 0.6646, 0.8359, 0.0007], ["Si", 0.4989, 0.0051, 0.9975], ["Si", 0.6729, 0.3366, 0.9984], ["Si", 0.8335, 0.6669, 0.0029], ["Si", 0.8332, 0.1666, 0.9997], ["C", 0.1664, 0.6659, 0.0144], ["C", 0.333, 0.0014, 0.0129], ["C", 0.1672, 0.1658, 0.0129], ["C", 0.3332, 0.5016, 0.0143], ["C", 0.4993, 0.8385, 0.0137], ["C", 0.5027, 0.3357, 0.0122], ["C", 0.6669, 0.67, 0.0147], ["C", 0.8331, 0.0005, 0.0139], ["C", 0.6662, 0.1677, 0.0132], ["C", 0.8344, 0.5002, 0.0148], ["C", 0.002, 0.8341, 0.0142], ["C", 0.0013, 0.3322, 0.0137], ["Si", 0.1667, 0.6666, 0.0553], ["Si", 0.3337, 0.0004, 0.0546], ["Si", 0.1669, 0.1664, 0.0547], ["Si", 0.3331, 0.5003, 0.0552], ["Si", 0.4999, 0.835, 0.0549], ["Si", 0.5006, 0.3334, 0.0544], ["Si", 0.6663, 0.6673, 0.0556], ["Si", 0.8332, 0.0003, 0.0551], ["Si", 0.6661, 0.1664, 0.0546], ["Si", 0.8332, 0.4994, 0.0556], ["Si", 0.0009, 0.8338, 0.0554], ["Si", 0.0003, 0.3329, 0.0551], ["C", 0.1667, 0.5, 0.0689], ["C", 0.3333, 0.8333, 0.0689], ["C", 0.1667, 1.0, 0.0689], ["C", 0.3333, 0.3333, 0.0689], ["C", 0.5, 0.6667, 0.0689], ["C", 0.5, 0.1667, 0.0689], ["C", 0.6667, 0.5, 0.0689], ["C", 0.8333, 0.8333, 0.0689], ["C", 0.6667, 1.0, 0.0689], ["C", 0.8333, 0.3333, 0.0689], ["C", 0.0, 0.6667, 0.0689], ["C", 0.0, 0.1667, 0.0689], ["Si", 0.1667, 0.5, 0.1104], ["Si", 0.3333, 0.8333, 0.1104], ["Si", 0.1667, 1.0, 0.1104], ["Si", 0.3333, 0.3333, 0.1104], ["Si", 0.5, 0.6667, 0.1104], ["Si", 0.5, 0.1667, 0.1104], ["Si", 0.6667, 0.5, 0.1104], ["Si", 0.8333, 0.8333, 0.1104], ["Si", 0.6667, 1.0, 0.1104], ["Si", 0.8333, 0.3333, 0.1104], ["Si", 0.0, 0.6667, 0.1104], ["Si", 0.0, 0.1667, 0.1104], ["C", 0.1667, 0.6667, 0.1242], ["C", 0.3333, 0.0, 0.1242], ["C", 0.1667, 0.1667, 0.1242], ["C", 0.3333, 0.5, 0.1242], ["C", 0.5, 0.8333, 0.1242], ["C", 0.5, 0.3333, 0.1242], ["C", 0.6667, 0.6667, 0.1242], ["C", 0.8333, 0.0, 0.1242], ["C", 0.6667, 0.1667, 0.1242], ["C", 0.8333, 0.5, 0.1242], ["C", 0.0, 0.8333, 0.1242], ["C", 0.0, 0.3333, 0.1242], ["Si", 0.1667, 0.6667, 0.1656], ["Si", 0.3333, 0.0, 0.1656], ["Si", 0.1667, 0.1667, 0.1656], ["Si", 0.3333, 0.5, 0.1656], ["Si", 0.5, 0.8333, 0.1656], ["Si", 0.5, 0.3333, 0.1656], ["Si", 0.6667, 0.6667, 0.1656], ["Si", 0.8333, 0.0, 0.1656], ["Si", 0.6667, 0.1667, 0.1656], ["Si", 0.8333, 0.5, 0.1656], ["Si", 0.0, 0.8333, 0.1656], ["Si", 0.0, 0.3333, 0.1656], ["C", 1.0, 0.5, 0.1792], ["C", 0.1667, 0.8333, 0.1792], ["C", 0.0, 0.0, 0.1792], ["C", 0.1667, 0.3333, 0.1792], ["C", 0.3333, 0.6667, 0.1792], ["C", 0.3333, 0.1667, 0.1792], ["C", 0.5, 0.5, 0.1792], ["C", 0.6667, 0.8333, 0.1792], ["C", 0.5, 1.0, 0.1792], ["C", 0.6667, 0.3333, 0.1792], ["C", 0.8333, 0.6667, 0.1792], ["C", 0.8333, 0.1667, 0.1792], ["Si", 1.0, 0.5, 0.2207], ["Si", 0.1667, 0.8333, 0.2207], ["Si", 0.0, 0.0, 0.2207], ["Si", 0.1667, 0.3333, 0.2207], ["Si", 0.3333, 0.6667, 0.2207], ["Si", 0.3333, 0.1667, 0.2207], ["Si", 0.5, 0.5, 0.2207], ["Si", 0.6667, 0.8333, 0.2207], ["Si", 0.5, 1.0, 0.2207], ["Si", 0.6667, 0.3333, 0.2207], ["Si", 0.8333, 0.6667, 0.2207], ["Si", 0.8333, 0.1667, 0.2207], ["C", 0.1667, 0.6667, 0.2346], ["C", 0.3333, 0.0, 0.2346], ["C", 0.1667, 0.1667, 0.2346], ["C", 0.3333, 0.5, 0.2346], ["C", 0.5, 0.8333, 0.2346], ["C", 0.5, 0.3333, 0.2346], ["C", 0.6667, 0.6667, 0.2346], ["C", 0.8333, 0.0, 0.2346], ["C", 0.6667, 0.1667, 0.2346], ["C", 0.8333, 0.5, 0.2346], ["C", 0.0, 0.8333, 0.2346], ["C", 0.0, 0.3333, 0.2346], ["H", 0.1667, 0.6667, 0.258], ["H", 0.3333, 0.0, 0.258], ["H", 0.1667, 0.1667, 0.258], ["H", 0.3333, 0.5, 0.258], ["H", 0.5, 0.8333, 0.258], ["H", 0.5, 0.3333, 0.258], ["H", 0.6667, 0.6667, 0.258], ["H", 0.8333, 0.0, 0.258], ["H", 0.6667, 0.1667, 0.258], ["H", 0.8333, 0.5, 0.258], ["H", 0.0, 0.8333, 0.258], ["H", 0.0, 0.3333, 0.258], ["Ta", 0.8622, 0.3444, 0.9368], ["O", 0.15, 0.022, 0.8692], ["O", 0.662, 0.3553, 0.6348], ["O", 0.991, 0.9936, 0.6373], ["Ta", 0.6784, 0.0181, 0.9349], ["O", 0.5036, 0.495, 0.6348], ["O", 0.5487, 0.1838, 0.6819], ["O", 0.8674, 0.3439, 0.6918], ["Ta", 0.2956, 0.7973, 0.9354], ["Ta", 0.3142, 0.0047, 0.6631], ["Ta", 0.0534, 0.6525, 0.8226], ["O", 0.0555, 0.3668, 0.7646], ["O", 0.4485, 0.6997, 0.6918], ["Ge", 0.1394, 0.8138, 0.7124], ["Ge", 0.9549, 0.3622, 0.6582], ["N", 0.8364, 0.4891, 0.9113], ["N", 0.679, 0.0091, 0.6885], ["O", 0.99, 0.4839, 0.9657], ["Ta", 0.525, 0.3621, 0.6623], ["O", 0.4518, 0.6191, 0.8023], ["O", 0.1927, 0.8689, 0.7482], ["O", 0.3027, 0.9693, 0.9146], ["O", 0.642, 0.6406, 0.9151], ["N", 0.9528, 0.6886, 0.8567], ["Ge", 0.7119, 0.5741, 0.7548], ["O", 0.0814, 0.1318, 0.9154], ["N", 0.9666, 0.8124, 0.9129], ["N", 0.0518, 0.0406, 0.758], ["O", 0.9713, 0.4592, 0.8592], ["N", 0.4934, 0.0122, 0.9584], ["O", 0.6528, 0.8368, 0.9648], ["O", 0.8988, 0.4735, 0.804], ["Ge", 0.1154, 0.5172, 0.8861], ["O", 0.6129, 0.3764, 0.75], ["O", 0.662, 0.4258, 0.8616], ["O", 0.329, 0.3141, 0.8984], ["N", 0.8224, 0.1976, 0.6391], ["N", 0.165, 0.0044, 0.6944], ["O", 0.9796, 0.711, 0.6934], ["Ge", 0.3901, 0.4442, 0.7247], ["O", 0.8079, 0.8294, 0.6889], ["O", 0.5891, 0.1161, 0.7393], ["Ge", 0.8916, 0.3507, 0.7783], ["Ge", 0.1069, 0.918, 0.7744], ["N", 0.4843, 0.9985, 0.639], ["N", 0.8233, 0.1646, 0.9622], ["O", 0.4701, 0.9995, 0.8023], ["Ta", 0.0451, 0.4028, 0.7231], ["N", 0.3402, 0.6801, 0.9631], ["O", 0.4983, 0.8348, 0.9186], ["O", 0.7214, 0.1764, 0.912], ["Ta", 0.1919, 0.3284, 0.9228], ["O", 0.7646, 0.1702, 0.7868], ["N", 0.2995, 0.2647, 0.7411], ["Ge", 0.2124, 0.1977, 0.7773], ["N", 0.8638, 0.3921, 0.741], ["O", 0.0127, 0.7564, 0.7938], ["O", 0.6686, 0.8798, 0.7801], ["Ge", 0.133, 0.1201, 0.7209], ["O", 0.3345, 0.6335, 0.6378], ["Ge", 0.3346, 0.0111, 0.8233], ["Ta", 0.4625, 0.3062, 0.8714], ["O", 0.2008, 0.3133, 0.8031], ["N", 0.4409, 0.8086, 0.7511], ["O", 0.7937, 0.9536, 0.916], ["O", 0.1257, 0.4493, 0.6785], ["N", 0.3851, 0.4131, 0.6846], ["O", 0.1729, 0.3374, 0.6353], ["Ta", 0.6803, 0.3024, 0.7205], ["N", 0.8423, 0.6828, 0.6373], ["N", 0.3575, 0.1828, 0.6409], ["N", 0.166, 0.8652, 0.6394], ["O", 0.9844, 0.9819, 0.9648], ["O", 0.0454, 0.2244, 0.7128], ["Ta", 0.6405, 0.8309, 0.677], ["O", 0.6554, 0.8333, 0.6359], ["O", 0.8289, 0.6619, 0.9675], ["O", 0.2711, 0.5149, 0.7293], ["Ge", 0.3363, 0.7179, 0.7192], ["N", 0.1792, 0.6933, 0.9022], ["Ta", 0.9546, 0.8266, 0.6631], ["O", 0.6529, 0.44, 0.6947], ["Ge", 0.6457, 0.1056, 0.6606], ["O", 0.6958, 0.3426, 0.963], ["O", 0.9984, 0.5085, 0.6353], ["O", 0.3142, 0.8605, 0.696], ["Ge", 0.9559, 0.9637, 0.9267], ["O", 0.3387, 0.1719, 0.9624], ["Ge", 0.5198, 0.7107, 0.7684], ["Ta", 0.4952, 0.6629, 0.9375], ["O", 0.4123, 0.4107, 0.8446], ["O", 0.5203, 0.2502, 0.9094], ["Ge", 0.8417, 0.5091, 0.8714], ["O", 0.3384, 0.5357, 0.9163], ["N", 0.0372, 0.373, 0.9136], ["O", 0.1842, 0.5784, 0.8153], ["O", 0.2328, 0.4874, 0.8645], ["Ge", 0.4305, 0.1232, 0.9362], ["Ta", 0.5904, 0.0072, 0.7725], ["Ta", 0.2958, 0.484, 0.8251], ["O", 0.5024, 0.5281, 0.9654], ["Ge", 0.2899, 0.4775, 0.6605], ["O", 0.1836, 0.3333, 0.9642], ["Ta", 0.1271, 0.852, 0.8783], ["Ta", 0.8084, 0.6389, 0.9274], ["N", 0.2423, 0.0638, 0.7973], ["O", 0.4323, 0.1482, 0.8488], ["N", 0.5478, 0.5861, 0.7452], ["O", 0.1718, 0.8164, 0.9644], ["O", 0.1397, 0.6315, 0.7213], ["N", 0.2224, 0.8377, 0.8402]]}, "structure_after_r2scan": {"lattice_angstrom": [[9.228, 5.328, 0.0], [-9.228, 5.328, 0.0], [0.0, 0.0, 45.626]], "sites_fractional": [["Si", 0.9998, 0.5025, 0.5999], ["Si", 0.1644, 0.8364, 0.6019], ["Si", 0.998, 0.9987, 0.602], ["Si", 0.169, 0.333, 0.5998], ["Si", 0.3324, 0.6594, 0.602], ["Si", 0.3379, 0.1695, 0.6025], ["Si", 0.5016, 0.4996, 0.5991], ["Si", 0.6652, 0.8339, 0.6001], ["Si", 0.4961, 0.9989, 0.6012], ["Si", 0.6671, 0.3374, 0.5991], ["Si", 0.8341, 0.6681, 0.6007], ["Si", 0.8316, 0.1715, 0.6014], ["C", 0.1687, 0.669, 0.5883], ["C", 0.3314, 0.0004, 0.5871], ["C", 0.1666, 0.1645, 0.5879], ["C", 0.3339, 0.4981, 0.5859], ["C", 0.4962, 0.8302, 0.5875], ["C", 0.4992, 0.3331, 0.5858], ["C", 0.6661, 0.668, 0.5866], ["C", 0.8325, 0.0028, 0.5879], ["C", 0.664, 0.1663, 0.587], ["C", 0.8341, 0.5013, 0.586], ["C", 0.9994, 0.8344, 0.5864], ["C", 0.0007, 0.3339, 0.587], ["Si", 0.1675, 0.6678, 0.5462], ["Si", 0.333, 0.0004, 0.5458], ["Si", 0.1673, 0.1659, 0.5461], ["Si", 0.3336, 0.4999, 0.5452], ["Si", 0.4988, 0.8327, 0.5458], ["Si", 0.4992, 0.3327, 0.5451], ["Si", 0.667, 0.6671, 0.5454], ["Si", 0.8335, 0.0008, 0.5461], ["Si", 0.6661, 0.1663, 0.5457], ["Si", 0.8338, 0.5008, 0.5452], ["Si", 0.0003, 0.8338, 0.5457], ["Si", 0.9999, 0.3331, 0.5456], ["C", 0.1667, 0.5, 0.5318], ["C", 0.3333, 0.8333, 0.5318], ["C", 0.1667, 1.0, 0.5318], ["C", 0.3333, 0.3333, 0.5318], ["C", 0.5, 0.6667, 0.5318], ["C", 0.5, 0.1667, 0.5318], ["C", 0.6667, 0.5, 0.5318], ["C", 0.8333, 0.8333, 0.5318], ["C", 0.6667, 1.0, 0.5318], ["C", 0.8333, 0.3333, 0.5318], ["C", 0.0, 0.6667, 0.5318], ["C", 0.0, 0.1667, 0.5318], ["Si", 0.1667, 0.5, 0.4903], ["Si", 0.3333, 0.8333, 0.4903], ["Si", 0.1667, 1.0, 0.4903], ["Si", 0.3333, 0.3333, 0.4903], ["Si", 0.5, 0.6667, 0.4903], ["Si", 0.5, 0.1667, 0.4903], ["Si", 0.6667, 0.5, 0.4903], ["Si", 0.8333, 0.8333, 0.4903], ["Si", 0.6667, 1.0, 0.4903], ["Si", 0.8333, 0.3333, 0.4903], ["Si", 0.0, 0.6667, 0.4903], ["Si", 0.0, 0.1667, 0.4903], ["C", 0.1667, 0.6667, 0.4764], ["C", 0.3333, 0.0, 0.4764], ["C", 0.1667, 0.1667, 0.4764], ["C", 0.3333, 0.5, 0.4764], ["C", 0.5, 0.8333, 0.4764], ["C", 0.5, 0.3333, 0.4764], ["C", 0.6667, 0.6667, 0.4764], ["C", 0.8333, 0.0, 0.4764], ["C", 0.6667, 0.1667, 0.4764], ["C", 0.8333, 0.5, 0.4764], ["C", 0.0, 0.8333, 0.4764], ["C", 0.0, 0.3333, 0.4764], ["Si", 0.1667, 0.6667, 0.4351], ["Si", 0.3333, 0.0, 0.4351], ["Si", 0.1667, 0.1667, 0.4351], ["Si", 0.3333, 0.5, 0.4351], ["Si", 0.5, 0.8333, 0.4351], ["Si", 0.5, 0.3333, 0.4351], ["Si", 0.6667, 0.6667, 0.4351], ["Si", 0.8333, 0.0, 0.4351], ["Si", 0.6667, 0.1667, 0.4351], ["Si", 0.8333, 0.5, 0.4351], ["Si", 0.0, 0.8333, 0.4351], ["Si", 0.0, 0.3333, 0.4351], ["C", 1.0, 0.5, 0.4214], ["C", 0.1667, 0.8333, 0.4214], ["C", 0.0, 0.0, 0.4214], ["C", 0.1667, 0.3333, 0.4214], ["C", 0.3333, 0.6667, 0.4214], ["C", 0.3333, 0.1667, 0.4214], ["C", 0.5, 0.5, 0.4214], ["C", 0.6667, 0.8333, 0.4214], ["C", 0.5, 1.0, 0.4214], ["C", 0.6667, 0.3333, 0.4214], ["C", 0.8333, 0.6667, 0.4214], ["C", 0.8333, 0.1667, 0.4214], ["Si", 1.0, 0.5, 0.3799], ["Si", 0.1667, 0.8333, 0.3799], ["Si", 0.0, 0.0, 0.3799], ["Si", 0.1667, 0.3333, 0.3799], ["Si", 0.3333, 0.6667, 0.3799], ["Si", 0.3333, 0.1667, 0.3799], ["Si", 0.5, 0.5, 0.3799], ["Si", 0.6667, 0.8333, 0.3799], ["Si", 0.5, 1.0, 0.3799], ["Si", 0.6667, 0.3333, 0.3799], ["Si", 0.8333, 0.6667, 0.3799], ["Si", 0.8333, 0.1667, 0.3799], ["C", 0.1667, 0.6667, 0.3661], ["C", 0.3333, 0.0, 0.3661], ["C", 0.1667, 0.1667, 0.3661], ["C", 0.3333, 0.5, 0.3661], ["C", 0.5, 0.8333, 0.3661], ["C", 0.5, 0.3333, 0.3661], ["C", 0.6667, 0.6667, 0.3661], ["C", 0.8333, 0.0, 0.3661], ["C", 0.6667, 0.1667, 0.3661], ["C", 0.8333, 0.5, 0.3661], ["C", 0.0, 0.8333, 0.3661], ["C", 0.0, 0.3333, 0.3661], ["H", 0.1667, 0.6667, 0.3426], ["H", 0.3333, 0.0, 0.3426], ["H", 0.1667, 0.1667, 0.3426], ["H", 0.3333, 0.5, 0.3426], ["H", 0.5, 0.8333, 0.3426], ["H", 0.5, 0.3333, 0.3426], ["H", 0.6667, 0.6667, 0.3426], ["H", 0.8333, 0.0, 0.3426], ["H", 0.6667, 0.1667, 0.3426], ["H", 0.8333, 0.5, 0.3426], ["H", 0.0, 0.8333, 0.3426], ["H", 0.0, 0.3333, 0.3426], ["Si", 0.0007, 0.498, 0.001], ["Si", 0.167, 0.8295, 0.9998], ["Si", 0.9977, 0.996, 0.0], ["Si", 0.1695, 0.3326, 0.9999], ["Si", 0.3337, 0.6674, 0.0002], ["Si", 0.3343, 0.1666, 0.9985], ["Si", 0.5008, 0.5028, 0.0007], ["Si", 0.6649, 0.834, 0.0008], ["Si", 0.4989, 0.0034, 0.9976], ["Si", 0.6733, 0.3357, 0.9984], ["Si", 0.8334, 0.6658, 0.0029], ["Si", 0.8332, 0.1648, 0.9999], ["C", 0.1662, 0.6645, 0.0143], ["C", 0.3326, 1.0, 0.0128], ["C", 0.1669, 0.1643, 0.0129], ["C", 0.333, 0.4996, 0.0142], ["C", 0.4997, 0.8369, 0.0137], ["C", 0.5024, 0.334, 0.0121], ["C", 0.6668, 0.6682, 0.0147], ["C", 0.8331, 0.9987, 0.0139], ["C", 0.6659, 0.1664, 0.0132], ["C", 0.8346, 0.4995, 0.0146], ["C", 0.002, 0.8326, 0.0141], ["C", 0.0013, 0.3308, 0.0137], ["Si", 0.1667, 0.6663, 0.0552], ["Si", 0.3337, 0.0002, 0.0545], ["Si", 0.167, 0.1662, 0.0547], ["Si", 0.3331, 0.5001, 0.0552], ["Si", 0.5, 0.8349, 0.0549], ["Si", 0.5008, 0.3333, 0.0543], ["Si", 0.6664, 0.6672, 0.0556], ["Si", 0.8332, 1.0, 0.0551], ["Si", 0.6662, 0.1664, 0.0546], ["Si", 0.8334, 0.4994, 0.0554], ["Si", 0.0011, 0.8336, 0.0553], ["Si", 0.0004, 0.3328, 0.055], ["C", 0.1667, 0.5, 0.0689], ["C", 0.3333, 0.8333, 0.0689], ["C", 0.1667, 1.0, 0.0689], ["C", 0.3333, 0.3333, 0.0689], ["C", 0.5, 0.6667, 0.0689], ["C", 0.5, 0.1667, 0.0689], ["C", 0.6667, 0.5, 0.0689], ["C", 0.8333, 0.8333, 0.0689], ["C", 0.6667, 1.0, 0.0689], ["C", 0.8333, 0.3333, 0.0689], ["C", 0.0, 0.6667, 0.0689], ["C", 0.0, 0.1667, 0.0689], ["Si", 0.1667, 0.5, 0.1104], ["Si", 0.3333, 0.8333, 0.1104], ["Si", 0.1667, 1.0, 0.1104], ["Si", 0.3333, 0.3333, 0.1104], ["Si", 0.5, 0.6667, 0.1104], ["Si", 0.5, 0.1667, 0.1104], ["Si", 0.6667, 0.5, 0.1104], ["Si", 0.8333, 0.8333, 0.1104], ["Si", 0.6667, 1.0, 0.1104], ["Si", 0.8333, 0.3333, 0.1104], ["Si", 0.0, 0.6667, 0.1104], ["Si", 0.0, 0.1667, 0.1104], ["C", 0.1667, 0.6667, 0.1242], ["C", 0.3333, 0.0, 0.1242], ["C", 0.1667, 0.1667, 0.1242], ["C", 0.3333, 0.5, 0.1242], ["C", 0.5, 0.8333, 0.1242], ["C", 0.5, 0.3333, 0.1242], ["C", 0.6667, 0.6667, 0.1242], ["C", 0.8333, 0.0, 0.1242], ["C", 0.6667, 0.1667, 0.1242], ["C", 0.8333, 0.5, 0.1242], ["C", 0.0, 0.8333, 0.1242], ["C", 0.0, 0.3333, 0.1242], ["Si", 0.1667, 0.6667, 0.1656], ["Si", 0.3333, 0.0, 0.1656], ["Si", 0.1667, 0.1667, 0.1656], ["Si", 0.3333, 0.5, 0.1656], ["Si", 0.5, 0.8333, 0.1656], ["Si", 0.5, 0.3333, 0.1656], ["Si", 0.6667, 0.6667, 0.1656], ["Si", 0.8333, 0.0, 0.1656], ["Si", 0.6667, 0.1667, 0.1656], ["Si", 0.8333, 0.5, 0.1656], ["Si", 0.0, 0.8333, 0.1656], ["Si", 0.0, 0.3333, 0.1656], ["C", 1.0, 0.5, 0.1792], ["C", 0.1667, 0.8333, 0.1792], ["C", 0.0, 0.0, 0.1792], ["C", 0.1667, 0.3333, 0.1792], ["C", 0.3333, 0.6667, 0.1792], ["C", 0.3333, 0.1667, 0.1792], ["C", 0.5, 0.5, 0.1792], ["C", 0.6667, 0.8333, 0.1792], ["C", 0.5, 1.0, 0.1792], ["C", 0.6667, 0.3333, 0.1792], ["C", 0.8333, 0.6667, 0.1792], ["C", 0.8333, 0.1667, 0.1792], ["Si", 1.0, 0.5, 0.2207], ["Si", 0.1667, 0.8333, 0.2207], ["Si", 0.0, 0.0, 0.2207], ["Si", 0.1667, 0.3333, 0.2207], ["Si", 0.3333, 0.6667, 0.2207], ["Si", 0.3333, 0.1667, 0.2207], ["Si", 0.5, 0.5, 0.2207], ["Si", 0.6667, 0.8333, 0.2207], ["Si", 0.5, 1.0, 0.2207], ["Si", 0.6667, 0.3333, 0.2207], ["Si", 0.8333, 0.6667, 0.2207], ["Si", 0.8333, 0.1667, 0.2207], ["C", 0.1667, 0.6667, 0.2346], ["C", 0.3333, 0.0, 0.2346], ["C", 0.1667, 0.1667, 0.2346], ["C", 0.3333, 0.5, 0.2346], ["C", 0.5, 0.8333, 0.2346], ["C", 0.5, 0.3333, 0.2346], ["C", 0.6667, 0.6667, 0.2346], ["C", 0.8333, 0.0, 0.2346], ["C", 0.6667, 0.1667, 0.2346], ["C", 0.8333, 0.5, 0.2346], ["C", 0.0, 0.8333, 0.2346], ["C", 0.0, 0.3333, 0.2346], ["H", 0.1667, 0.6667, 0.258], ["H", 0.3333, 0.0, 0.258], ["H", 0.1667, 0.1667, 0.258], ["H", 0.3333, 0.5, 0.258], ["H", 0.5, 0.8333, 0.258], ["H", 0.5, 0.3333, 0.258], ["H", 0.6667, 0.6667, 0.258], ["H", 0.8333, 0.0, 0.258], ["H", 0.6667, 0.1667, 0.258], ["H", 0.8333, 0.5, 0.258], ["H", 0.0, 0.8333, 0.258], ["H", 0.0, 0.3333, 0.258], ["Ta", 0.8622, 0.3397, 0.9372], ["O", 0.1476, 0.0162, 0.868], ["O", 0.6634, 0.354, 0.6345], ["O", 0.9911, 0.989, 0.6375], ["Ta", 0.6799, 0.0138, 0.9347], ["O", 0.4996, 0.49, 0.6351], ["O", 0.5527, 0.1829, 0.6821], ["O", 0.8726, 0.3405, 0.692], ["Ta", 0.2989, 0.7946, 0.9358], ["Ta", 0.3087, 0.9979, 0.664], ["Ta", 0.0571, 0.6472, 0.8232], ["O", 0.0619, 0.3629, 0.7647], ["O", 0.4471, 0.6911, 0.6908], ["Ge", 0.1392, 0.8012, 0.7128], ["Ge", 0.9609, 0.3591, 0.6582], ["N", 0.8407, 0.486, 0.9115], ["N", 0.6735, 0.0015, 0.6881], ["O", 0.9901, 0.4809, 0.9655], ["Ta", 0.5313, 0.362, 0.6628], ["O", 0.454, 0.6131, 0.8014], ["O", 0.1902, 0.863, 0.7481], ["O", 0.302, 0.9662, 0.9141], ["O", 0.6431, 0.6344, 0.9145], ["N", 0.9602, 0.6866, 0.8573], ["Ge", 0.7115, 0.5667, 0.7569], ["O", 0.0875, 0.1262, 0.9154], ["N", 0.9681, 0.8081, 0.913], ["N", 0.0531, 0.0368, 0.7582], ["O", 0.9765, 0.4562, 0.859], ["N", 0.4928, 0.0088, 0.9582], ["O", 0.6523, 0.8335, 0.9648], ["O", 0.9049, 0.4696, 0.8042], ["Ge", 0.1199, 0.5117, 0.8862], ["O", 0.6146, 0.3722, 0.7492], ["O", 0.6695, 0.4223, 0.8613], ["O", 0.3327, 0.3128, 0.8978], ["N", 0.8245, 0.1958, 0.6393], ["N", 0.1663, 0.0024, 0.6944], ["O", 0.9802, 0.7078, 0.6932], ["Ge", 0.3946, 0.4399, 0.7253], ["O", 0.8087, 0.8262, 0.6888], ["O", 0.5991, 0.1149, 0.739], ["Ge", 0.8983, 0.3468, 0.7787], ["Ge", 0.1064, 0.9127, 0.7748], ["N", 0.4853, 0.9992, 0.6388], ["N", 0.8217, 0.1602, 0.9623], ["O", 0.474, 0.9971, 0.8021], ["Ta", 0.049, 0.3978, 0.7232], ["N", 0.3412, 0.6782, 0.9631], ["O", 0.4997, 0.8309, 0.9185], ["O", 0.723, 0.1717, 0.9118], ["Ta", 0.1938, 0.3232, 0.9228], ["O", 0.7707, 0.1669, 0.7871], ["N", 0.3016, 0.2605, 0.7417], ["Ge", 0.2142, 0.1937, 0.778], ["N", 0.8689, 0.3883, 0.7417], ["O", 0.0165, 0.7533, 0.7949], ["O", 0.6718, 0.877, 0.7803], ["Ge", 0.1354, 0.1169, 0.7215], ["O", 0.3353, 0.6327, 0.6376], ["Ge", 0.3397, 0.01, 0.8233], ["Ta", 0.4696, 0.3066, 0.8717], ["O", 0.203, 0.308, 0.8042], ["N", 0.4467, 0.8063, 0.7502], ["O", 0.7966, 0.9496, 0.9161], ["O", 0.1312, 0.4478, 0.6788], ["N", 0.3893, 0.4093, 0.6848], ["O", 0.1741, 0.3359, 0.6356], ["Ta", 0.6877, 0.3008, 0.7205], ["N", 0.8386, 0.6773, 0.6375], ["N", 0.362, 0.1766, 0.6408], ["N", 0.1641, 0.8607, 0.6396], ["O", 0.9846, 0.98, 0.965], ["O", 0.0472, 0.2194, 0.7127], ["Ta", 0.6405, 0.8252, 0.6767], ["O", 0.6549, 0.8322, 0.6358], ["O", 0.827, 0.661, 0.9673], ["O", 0.2756, 0.5117, 0.7296], ["Ge", 0.3396, 0.7125, 0.719], ["N", 0.1829, 0.6884, 0.9023], ["Ta", 0.9536, 0.8217, 0.6629], ["O", 0.6614, 0.4401, 0.6941], ["Ge", 0.6483, 0.1051, 0.6606], ["O", 0.6965, 0.3401, 0.9629], ["O", 0.9996, 0.5053, 0.6356], ["O", 0.3145, 0.8547, 0.696], ["Ge", 0.9585, 0.9601, 0.9271], ["O", 0.3369, 0.1685, 0.9622], ["Ge", 0.5237, 0.7085, 0.7682], ["Ta", 0.4991, 0.6591, 0.9374], ["O", 0.4234, 0.4136, 0.8443], ["O", 0.5233, 0.2471, 0.9096], ["Ge", 0.8482, 0.5066, 0.8718], ["O", 0.34, 0.5323, 0.9169], ["N", 0.0383, 0.3675, 0.9137], ["O", 0.1918, 0.5792, 0.8165], ["O", 0.2347, 0.4768, 0.8649], ["Ge", 0.4295, 0.12, 0.9363], ["Ta", 0.5961, 0.0055, 0.7726], ["Ta", 0.3023, 0.48, 0.8255], ["O", 0.5023, 0.5246, 0.9654], ["Ge", 0.2966, 0.4779, 0.6604], ["O", 0.1818, 0.3304, 0.9641], ["Ta", 0.1322, 0.8521, 0.8793], ["Ta", 0.8097, 0.6343, 0.9275], ["N", 0.2439, 0.0584, 0.7973], ["O", 0.4347, 0.1469, 0.8491], ["N", 0.5545, 0.585, 0.7449], ["O", 0.1735, 0.8154, 0.9642], ["O", 0.142, 0.627, 0.7214], ["N", 0.2279, 0.8371, 0.8409]]}, "definitions": "The barrier for holes is the channel's valence edge less the insulator's, and that for electrons is the insulator's conduction edge less the channel's. By our own rule, the glass's valence edge passes over one filled level for every 20 anions, which in oxides usually puts it 0.2 to 0.7 eV under the highest, and with nitrogen can put it further. Its conduction edge passes over up to as many empty levels that are spread over fewer than ten atoms.", "run_times": ["r²SCAN and HSE06 on the channel's crystal (8 atoms): 8 s on 16 vCPUs (Intel Xeon).", "melt, quench and vibrations of the glass with PET-MAD, 6 runs (107 atoms): 2,219 to 2,381 s each on 4 vCPUs (AMD EPYC).", "r²SCAN relaxation of the glass in the DFT code, 6 runs (107 atoms): 186 to 744 s each on 16 vCPUs (AMD EPYC, Intel Xeon).", "levels of the glass in the DFT code, once with HSE06 and twice with dielectric-dependent PBE0, 6 runs (107 atoms): 331 to 685 s each on 16 vCPUs (AMD EPYC, Intel Xeon).", "melt and quench of the insulator on the channel with PET-MAD, 10 runs (279 atoms): 1,032 to 4,275 s each on 16 vCPUs (AMD EPYC, Intel Xeon).", "r²SCAN relaxation of the stack in the DFT code, 10 runs (375 atoms): 176 to 463 s each on 16 vCPUs (AMD EPYC, Intel Xeon)."]}